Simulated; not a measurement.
{"formula": "CmZnPO", "space_group": "R-3m", "property": "Bader charges", "method": {"name": "r²SCAN, with Bader's analysis of the density", "program": "our DFT code", "known_error": "In our tests on over 100 crystals, our DFT code's and VASP's mean charges of an element differed by 0.01 e in the median, and by about 0.3 e at most, in perchlorates, where our DFT code's match a calculation with all the electrons."}, "notes": ["A Bader charge is not an oxidation state: in a salt it's usually smaller, and in an alloy it also counts how the atoms share the space.", "Our own script averages the atoms' charges, and gives any maximum of the density on a bond between two like atoms of a non-metal or metalloid to those atoms.", "The values leave out spin–orbit coupling.", "The remaining notes are on the crystal's structure and ground state.", "Nearly all the compounds of Cm from which the hull is built are copies of like elements' compounds, so a missing competing phase is likelier than usual.", "The gap in r²SCAN is typically 20 to 30% too narrow, by our tests.", "r²SCAN can choose the wrong magnetic order, or give one to a crystal that really has none."], "structure": {"cell": {"a": 3.945, "c": 30.802}, "sites": [["Cm", "6c", 0, 0, 0.1186], ["Zn", "6c", 0, 0, 0.3038], ["P", "6c", 0, 0, 0.3862], ["O", "6c", 0, 0, 0.1946]], "relaxed_in": "r²SCAN", "starting_structure": "a calculated one, made by putting other elements into a structure from the Materials Project or the Crystallography Open Database, with its cell estimated from like compounds, by learned potentials and a fit to DFT's volumes"}, "values": {"mean_charges_e": {"Cm": 1.96, "Zn": 0.65, "P": -1.26, "O": -1.35}, "mean_basin_volumes_Å3": {"Cm": 18.3, "Zn": 13.2, "P": 23.9, "O": 13.8}}, "ground_state": {"method": "r²SCAN", "program": "our DFT code", "energy_above_hull_meV_per_atom": 0, "magnetic_order": "antiferromagnetic"}, "run_times": {"this_property": ["Our DFT code, r²SCAN single point with Bader charges (16 atoms, 144 k-points, spin-polarised): 21 s on 16 vCPUs (Intel Xeon)."]}}